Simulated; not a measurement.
{"material": "amorphous Si₈₂P₁₈ oxide", "family": "silicate glasses and oxynitrides", "design": {"base": "Si", "second": "P", "second_percent": 18, "third": null, "third_percent": 0, "fourth": null, "fourth_percent": 0, "nitrogen": 0}, "nominal_atomic_percent": {"O": 67.64, "P": 5.83, "Si": 26.54}, "method": "One cell of this glass, which learned potentials quenched from the melt and DFT then relaxed. One cell's values scatter about the glass's. Springs kept the hot anions from pairing. So fast a quench leaves more disorder than a real glass has, and the composition may really crystallise or unmix. VASP then calculated the cells in r²SCAN+rVV10 at one k-point, without spin. A cell counts as relaxed if no force is over 0.15 eV/Å. A learned potential proposes how the ions follow a strain or a field, and directions in which it slides are pinned. That can leave one cell's modulus a fifth too high. The moduli are Voigt's averages, an upper bound. Neighbours are counted within 1.32 times the cation's usual distance to its three nearest anions, and their means are over the cations. The mean bond length averages each kind of bond's median. The formation energy is from the elements' crystals and molecules, whose runs had their own cutoff and k-meshes, with no correction. The electrons' responses are plain r²SCAN's. The spectrum is of independent electrons on a finer mesh, with the empty bands raised by HSE06's shift. Tauc's line is fitted where α is 30,000 to 200,000 per cm, and no gap is given where it ends well below the cells' lowest transitions. The index is at 633 nm, from ε∞ in a finite field, with that spectrum's dispersion.", "check_against_measurements": {"summary": "Against measurements on dense films and bulk glasses of oxides and oxynitrides, this method's mean error, and its root-mean-square error in a change, were: density 1% low and 5% (45 cases); Young's modulus 18% low and 21% (29 cases); index 1% high and 3% (34 cases); dielectric constant κ 3% low and 37% (76 cases); Tauc gap 13% low and 23% (31 cases, and 1 with no value). Over amorphous materials of all sorts, they were 1% high and 2% for 50 bond lengths, and 1% high and 13% for 53 coordination numbers. No formation energy or thermal conductivity was compared.", "properties": {"density": {"bar": "met", "least_change_taken_as_resolved": "12%"}, "Young's modulus": {"bar": "missed, with an error in a change of 21% (23% among films), against a bar of 11% and 64% for predicting no change", "least_change_taken_as_resolved": "26%"}, "refractive index": {"bar": "missed, with an error in a change of 4.1% among films, against a bar of 3.5% and 19% for predicting no change", "least_change_taken_as_resolved": "7%"}, "dielectric constant κ": {"bar": "missed, with an error in a change of 37% (45% among films), against a bar of 15% and 90% for predicting no change", "least_change_taken_as_resolved": "57%"}, "Tauc gap": {"bar": "missed, with an error in a change of 23%, against a bar of 9% and 39% for predicting no change", "least_change_taken_as_resolved": "26%"}, "mean bond length": {"bar": "missed, with an error in a change of 2.7% among films, against a bar of 2% and 22% for predicting no change", "least_change_taken_as_resolved": "4%"}, "mean coordination number": {"bar": "missed, with an error in a change of 13% (15% among films), against a bar of 10% and 69% for predicting no change", "least_change_taken_as_resolved": "17%"}}}, "atoms_in_the_cell": {"O": 69, "P": 6, "Si": 27}, "density_g_per_cm3": 2.313, "youngs_modulus_gpa": 58.054, "mean_coordination": 4.03, "mean_bond_length_angstrom": 1.611, "formation_energy_ev_per_atom": -2.81, "static_dielectric_constant": 4.002, "refractive_index": 1.479, "tauc_gap_ev": 7.869, "bulk_modulus_gpa": 40.179, "shear_modulus_gpa": 23.052, "electronic_dielectric_constant": 2.165, "hse06_gap_between_levels_at_gamma_ev": 6.233, "failures": [], "structure_from_the_learned_potential": {"cubic_cell_side_angstrom": 11.384, "positions_angstrom": {"O": [[2.06, 1.958, 5.364], [5.611, 3.338, 3.232], [11.353, 5.547, 4.929], [10.749, 1.696, 1.159], [4.121, 9.75, 0.751], [7.127, 4.374, 8.651], [7.313, 10.914, 8.271], [1.982, 8.63, 10.235], [10.233, 5.419, 7.364], [3.213, 5.042, 1.137], [4.314, 2.572, 0.826], [11.157, 0.636, 5.808], [10.406, 3.49, 3.64], [0.139, 9.177, 6.446], [2.243, 2.508, 8.085], [2.449, 4.431, 6.403], [0.971, 5.101, 2.564], [5.533, 8.506, 7.476], [0.119, 2.978, 6.741], [0.539, 7.089, 8.195], [5.477, 10.908, 2.571], [8.969, 0.613, 6.99], [4.109, 6.618, 6.144], [2.875, 3.738, 10.296], [0.843, 4.654, 8.799], [9.72, 7.416, 5.54], [8.729, 0.353, 0.355], [0.895, 0.06, 3.635], [9.872, 10.142, 8.952], [2.552, 9.076, 7.754], [3.25, 4.532, 3.638], [11.102, 11.35, 10.86], [8.867, 9.481, 6.593], [2.131, 10.819, 5.881], [3.405, 9.553, 3.117], [1.127, 10.683, 8.864], [8.82, 3.69, 10.461], [10.194, 9.732, 4.25], [5.434, 5.888, 3.428], [10.544, 10.685, 1.802], [5.409, 8.348, 2.334], [6.111, 7.921, 4.872], [0.6, 2.523, 10.28], [2.711, 7.039, 2.857], [8.019, 1.846, 8.859], [7.835, 8.506, 8.819], [2.225, 8.348, 5.126], [4.581, 4.898, 8.064], [6.492, 1.518, 6.852], [6.012, 6.718, 9.388], [9.874, 5.866, 2.75], [7.592, 4.422, 2.09], [10.863, 4.257, 0.484], [10.842, 1.201, 8.387], [8.814, 4.962, 5.134], [6.791, 2.044, 1.573], [7.946, 2.665, 3.769], [5.391, 0.402, 11.08], [9.297, 2.629, 6.009], [6.561, 6.216, 6.891], [7.577, 7.041, 2.658], [6.3, 2.827, 10.573], [10.308, 5.85, 9.767], [8.779, 5.961, 0.442], [3.455, 10.591, 9.641], [4.931, 4.236, 5.562], [1.727, 2.894, 1.161], [0.868, 8.934, 2.888], [5.653, 9.269, 10.079]], "P": [[4.672, 9.746, 2.225], [10.15, 0.309, 0.669], [11.251, 5.842, 8.506], [7.004, 3.104, 2.648], [7.597, 0.947, 7.61], [2.238, 9.632, 9.212]], "Si": [[6.145, 7.331, 3.363], [5.671, 1.865, 0.303], [7.548, 3.173, 9.62], [11.016, 11.234, 9.221], [1.233, 0.564, 5.154], [0.276, 2.834, 0.448], [4.805, 4.529, 4.006], [3.07, 3.55, 0.501], [6.241, 8.28, 8.955], [4.675, 10.366, 10.716], [1.709, 2.977, 6.598], [2.273, 8.443, 3.513], [8.46, 5.869, 2.016], [10.014, 5.877, 5.806], [8.531, 9.802, 8.135], [11.042, 4.984, 3.442], [9.696, 4.938, 10.958], [10.099, 8.986, 5.7], [1.743, 9.319, 6.343], [11.301, 10.225, 3.169], [10.387, 1.653, 6.826], [1.642, 3.323, 9.332], [9.141, 3.415, 4.682], [2.527, 5.476, 2.54], [6.079, 5.515, 8.293], [5.564, 7.377, 6.309], [3.932, 5.04, 6.584]]}}, "structure_relaxed_by_dft": {"cubic_cell_side_angstrom": 11.37, "positions_angstrom": {"O": [[2.062, 1.956, 5.345], [5.605, 3.348, 3.215], [11.336, 5.527, 4.923], [10.72, 1.695, 1.155], [4.107, 9.741, 0.762], [7.142, 4.366, 8.645], [7.308, 10.899, 8.261], [1.946, 8.629, 10.23], [10.215, 5.396, 7.353], [3.222, 5.038, 1.131], [4.31, 2.563, 0.826], [11.151, 0.628, 5.803], [10.39, 3.481, 3.624], [0.137, 9.161, 6.435], [2.237, 2.504, 8.073], [2.453, 4.428, 6.396], [0.971, 5.111, 2.55], [5.534, 8.497, 7.488], [0.121, 2.976, 6.728], [0.494, 7.096, 8.19], [5.454, 10.935, 2.559], [8.957, 0.608, 6.973], [4.114, 6.614, 6.145], [2.872, 3.729, 10.283], [0.856, 4.671, 8.774], [9.705, 7.399, 5.527], [8.716, 0.338, 0.345], [0.888, 0.061, 3.62], [9.869, 10.129, 8.941], [2.54, 9.055, 7.753], [3.237, 4.522, 3.631], [11.092, 11.344, 10.849], [8.854, 9.46, 6.588], [2.127, 10.795, 5.87], [3.4, 9.56, 3.121], [1.133, 10.677, 8.852], [8.815, 3.659, 10.468], [10.175, 9.715, 4.237], [5.414, 5.9, 3.423], [10.533, 10.668, 1.786], [5.409, 8.374, 2.347], [6.111, 7.924, 4.877], [0.577, 2.545, 10.262], [2.729, 7.036, 2.851], [8.014, 1.839, 8.836], [7.838, 8.486, 8.824], [2.229, 8.322, 5.119], [4.589, 4.879, 8.057], [6.487, 1.506, 6.835], [6.01, 6.698, 9.393], [9.859, 5.863, 2.741], [7.584, 4.421, 2.09], [10.84, 4.26, 0.51], [10.818, 1.21, 8.382], [8.79, 4.953, 5.115], [6.793, 2.05, 1.566], [7.927, 2.658, 3.759], [5.386, 0.393, 11.07], [9.288, 2.629, 6.003], [6.568, 6.211, 6.891], [7.565, 7.042, 2.662], [6.287, 2.817, 10.554], [10.289, 5.812, 9.75], [8.75, 5.96, 0.429], [3.458, 10.55, 9.625], [4.937, 4.234, 5.552], [1.723, 2.886, 1.162], [0.867, 8.916, 2.879], [5.659, 9.246, 10.092]], "P": [[4.662, 9.76, 2.232], [10.134, 0.309, 0.664], [11.224, 5.832, 8.493], [6.994, 3.108, 2.64], [7.589, 0.94, 7.595], [2.228, 9.615, 9.203]], "Si": [[6.135, 7.34, 3.363], [5.666, 1.856, 0.306], [7.545, 3.157, 9.614], [11.01, 11.226, 9.211], [1.241, 0.56, 5.138], [0.267, 2.838, 0.453], [4.795, 4.532, 3.996], [3.068, 3.545, 0.502], [6.243, 8.26, 8.964], [4.672, 10.343, 10.712], [1.713, 2.974, 6.58], [2.277, 8.434, 3.505], [8.445, 5.875, 2.009], [9.995, 5.86, 5.796], [8.525, 9.782, 8.131], [11.029, 4.978, 3.427], [9.676, 4.924, 10.956], [10.084, 8.968, 5.688], [1.743, 9.294, 6.335], [11.283, 10.208, 3.154], [10.376, 1.649, 6.814], [1.636, 3.331, 9.316], [9.124, 3.405, 4.669], [2.528, 5.477, 2.529], [6.085, 5.499, 8.292], [5.568, 7.375, 6.311], [3.936, 5.033, 6.58]]}}, "run_times": ["melt and quench on the learned potential PET-MAD-S 1.6, 6 runs (102 atoms): 7,187 to 7,778 s each on 4 vCPUs (AMD EPYC).", "r²SCAN+rVV10 relaxation in VASP, 6 runs (102 atoms): 231 to 1,124 s each on 16 vCPUs (AMD EPYC, Intel Xeon).", "r²SCAN response to a field in VASP, 4 runs (102 atoms): 877 to 1,546 s each on 16 vCPUs (AMD EPYC, Intel Xeon).", "r²SCAN+rVV10 force constants in VASP, 4 runs (102 atoms): 403 to 863 s each on 16 vCPUs (AMD EPYC, Intel Xeon).", "r²SCAN+rVV10 elastic constants in VASP, 6 runs (102 atoms): 722 to 1,436 s each on 16 vCPUs (AMD EPYC, Intel Xeon).", "HSE06 levels in VASP, 4 runs (102 atoms): 115 to 156 s each on 16 vCPUs (AMD EPYC, Intel Xeon).", "r²SCAN optical spectrum in VASP, 4 runs (102 atoms): 301 to 840 s each on 16 vCPUs (AMD EPYC, Intel Xeon).", "r²SCAN response to a field in VASP (again, by damped steps, as the Born charges had missed their sum rule), 2 runs (102 atoms): 1,224 to 1,338 s each on 16 vCPUs (Intel Xeon)."]}